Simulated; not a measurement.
{"formula": "Ca2Zn3InGa4", "space_group": "P-4m2", "property": "relaxed structure and formation energy", "method": {"name": "r²SCAN", "program": "dft", "known_error": "On alloys and other crystals with few anions or none in our tests, it missed measured formation enthalpies by 0.05 eV per atom and volumes by 1.5% on average. Its competing phases and elements may have used any of our builds. Put on one zero, their energies agreed within 0.13 meV per atom in nine of ten, but about one magnetic run in fifty ended in another state."}, "notes": ["A learned potential took the relaxation's first steps, and DFT finished it. No distortion of lower symmetry was looked for, except any that an order of spins or orbitals brings, so the crystal may be unstable against one.", "The hull is built from a list of measured and predicted phases of these elements, in the same method. Most of those were relaxed by a learned potential and then loosely by DFT, which in a few left the potential's cell as it was.", "The states at the Fermi level are averaged over about 0.1 eV.", "A label such as Zn1 counts that element's sites, in the structure's order.", "Our list of phases has no other structure of this formula, so none was compared."], "structure": {"cell": {"a": 4.187, "c": 11.265}, "sites": [["Ca", "2g", 0, 0.5, 0.2596], ["Zn", "1a", 0, 0, 0], ["Zn", "2g", 0, 0.5, 0.634], ["In", "1b", 0.5, 0.5, 0], ["Ga", "1c", 0.5, 0.5, 0.5], ["Ga", "1d", 0, 0, 0.5], ["Ga", "2g", 0, 0.5, 0.8503]], "relaxed_in": "r²SCAN", "before_relaxation": {"source": "a calculated one from the Alexandria database", "space_group": "P-4m2", "cell": {"a": 4.306, "c": 11.15}, "sites": [["Ca", "2g", 0, 0.5, 0.26], ["Zn", "1a", 0, 0, 0], ["Zn", "2g", 0, 0.5, 0.6316], ["In", "1b", 0.5, 0.5, 0], ["Ga", "1c", 0.5, 0.5, 0.5], ["Ga", "1d", 0, 0, 0.5], ["Ga", "2g", 0, 0.5, 0.8507]]}}, "values": {"formation_energy_eV_per_atom": -0.392, "energy_above_hull_meV_per_atom": 29, "cohesive_energy_eV_per_atom": 2.63, "band_gap_eV": 0.0, "states_at_fermi_level_per_eV_per_atom": 0.28, "unenhanced_sommerfeld_coefficient_mJ_per_K2_per_mol_of_atoms": 0.65, "density_g_per_cm3": 5.63, "volume_Å3_per_atom": 19.75, "magnetic_order": "none", "dimensions_of_bonding": 3, "is_polar": false, "nearest_neighbours_Å": {"Zn–Ga": 2.44, "In–Ga": 2.69, "Ca–Zn": 3.19}, "neighbours": {"Ca": "6 Zn (4 at 3.19 and 2 at 3.60 Å), 8 Ga (4 at 3.21 and 4 at 3.42 Å) and 2 In at 3.60 Å", "Zn1": "4 Ga at 2.69 Å, 4 In at 2.96 Å and 4 Ca at 3.60 Å [distorted cuboctahedron]", "Zn2": "5 Ga (1 at 2.44 and 4 at 2.58 Å) and 4 Ca at 3.19 Å", "In": "4 Ga at 2.69 Å, 4 Zn at 2.96 Å and 4 Ca at 3.60 Å [distorted cuboctahedron]", "Ga1 and Ga2": "4 Zn at 2.58 Å, 4 Ga at 2.96 Å and 4 Ca at 3.42 Å [distorted cuboctahedron]", "Ga3": "3 Zn (1 at 2.44 and 2 at 2.69 Å), 2 In at 2.69 Å and 4 Ca at 3.21 Å"}, "lowest_mixture_of_other_formulas": [{"formula": "CaZnGa3", "space_group": "I-4m2", "share_of_atoms": 0.614, "formation_energy_eV_per_atom": -0.438, "structure_is_from": "Alexandria"}, {"formula": "Ca4Zn51", "space_group": "R-3", "share_of_atoms": 0.157, "formation_energy_eV_per_atom": -0.196, "structure_is_from": "the Materials Project"}, {"formula": "CaIn2", "space_group": "P6_3/mmc", "share_of_atoms": 0.15, "formation_energy_eV_per_atom": -0.594, "structure_is_from": "the Materials Project"}, {"formula": "CaZn2Ga2", "space_group": "I4/mmm", "share_of_atoms": 0.079, "formation_energy_eV_per_atom": -0.409, "structure_is_from": "Alexandria"}], "energy_above_that_mixture_meV_per_atom": 29}, "notes_on_the_results": {"notes": ["The formation energy is relative to fcc Ca, hcp Zn, tetragonal In and α-Ga.", "No lower state came from starting with parallel spins."]}, "run_times": {"relaxation_and_ground_state": ["The learned potential PET-MAD, first guess at the structure, which DFT may not use (10 atoms): 11 s on 4 vCPUs (AMD EPYC).", "r²SCAN single point, 5 runs (10 atoms): from 10 s (196 k-points, light settings) to 29 s (432 k-points) on 4 vCPUs, summing to 82 s.", "r²SCAN relaxation, 2 runs (10 atoms): 11 s (196 k-points, 5 steps) and 22 s (432 k-points, 7 steps) on 16 vCPUs (AMD EPYC).", "r²SCAN single point with band energies (10 atoms, 256 k-points, bands at 121 k-points): 14 s on 16 vCPUs (AMD EPYC).", "Together these used 19 vCPU-minutes."]}}